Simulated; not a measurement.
{"series": "Core levels after adsorption of BCl3 on α-Al₂O₃(0001)", "what_changes": "how the surface is ended", "about": "These values are gathered from the members' own records, and the series may have further members that aren't given here. A pair of members is compared in the methods that have both. The methods disagree on it if two put it in opposite orders, each by more than any stated margin, and it's otherwise too close to tell if one is within that margin. Signs are counted likewise. A percentage is null where the mean size is within the margin. Agreement between methods doesn't show that they're right.", "quantities": [{"quantity": "B 1s binding energy from the clean face's vacuum level, in eV", "methods_and_checks": ["Plane-wave PAW DFT in VASP 6.6.1, as the difference of total energies with and without a core hole, corrected on a surface for the hole's periodic images. Each functional takes the same structure, which r²SCAN+rVV10 in our DFT code relaxed, mostly from a learned potential's proposal. Each element's binding energies are tied to one measured line, so the functionals' agreement on their size shows little, and it's their changes between members that test them. The runs have a frozen core, and on our test molecules r²SCAN's 2p shifts of Al, Si, P and S were on average 6 to 7% larger than all-electron PySCF's, by up to 0.6 eV, and some metals' were off by as large a share or more. A small shift whose initial- and final-state parts nearly cancel can be off by a larger one. A member with unlike atoms of an element gives the sort that its note names. Unless the quantity names an element, that atom can be of another element from one member to the next, as the one that binds comes first. Outside metals each face has its own zero, its vacuum level, so a change of binding energy between faces includes that of their potentials, and spectra wouldn't show it as it stands. Members can differ in their site and coverage, and their own records have the known errors."], "members": [{"member": "bare α-Al₂O₃(0001)", "note": "1s of B in BCl3, bonded to 3 Cl, and to O of the surface; its sort is unchecked against measurements", "r²SCAN": 199.2, "HSE06": 199.17, "PBEsol": 199.17}, {"member": "hydroxylated α-Al₂O₃(0001), with 15.3 bridging OH per nm²", "note": "1s of B in BCl3, bonded to 3 Cl, and to O of the surface; its sort is unchecked against measurements", "r²SCAN": 197.41, "HSE06": 197.31, "PBEsol": 197.43}], "agreement": {"margin": 0.1, "all methods": {"on_each_member's_sign": {"agree": 2, "disagree": 0}, "on_each_pair's_order": {"agree": 1, "disagree": 0}}, "HSE06 against r²SCAN": {"on_each_member's_sign": {"agree": 2, "disagree": 0}, "on_each_pair's_order": {"agree": 1, "disagree": 0}, "mean_difference": -0.065, "mean_absolute_difference_as_percent_of_the_mean_size": 0.0, "mean_absolute_difference_in_changes_between_members_as_percent_of_their_mean_size": 3.9}, "PBEsol against r²SCAN": {"on_each_member's_sign": {"agree": 2, "disagree": 0}, "on_each_pair's_order": {"agree": 1, "disagree": 0}, "mean_difference": -0.005, "mean_absolute_difference_as_percent_of_the_mean_size": 0.0, "mean_absolute_difference_in_changes_between_members_as_percent_of_their_mean_size": 2.8}}}, {"quantity": "shift from free BCl3's B bonded to 3 Cl, in eV", "methods_and_checks": ["Plane-wave PAW DFT in VASP 6.6.1, as the difference of total energies with and without a core hole, corrected on a surface for the hole's periodic images. Each functional takes the same structure, which r²SCAN+rVV10 in our DFT code relaxed, mostly from a learned potential's proposal. Each element's binding energies are tied to one measured line, so the functionals' agreement on their size shows little, and it's their changes between members that test them. The runs have a frozen core, and on our test molecules r²SCAN's 2p shifts of Al, Si, P and S were on average 6 to 7% larger than all-electron PySCF's, by up to 0.6 eV, and some metals' were off by as large a share or more. A small shift whose initial- and final-state parts nearly cancel can be off by a larger one. A member with unlike atoms of an element gives the sort that its note names. Unless the quantity names an element, that atom can be of another element from one member to the next, as the one that binds comes first. Outside metals each face has its own zero, its vacuum level, so a change of binding energy between faces includes that of their potentials, and spectra wouldn't show it as it stands. Members can differ in their site and coverage, and their own records have the known errors."], "members": [{"member": "bare α-Al₂O₃(0001)", "note": "1s of B in BCl3, bonded to 3 Cl, and to O of the surface; counted from free BCl3's B bonded to 3 Cl; its sort is unchecked against measurements", "r²SCAN": -0.78, "HSE06": -0.81, "PBEsol": -0.81}, {"member": "hydroxylated α-Al₂O₃(0001), with 15.3 bridging OH per nm²", "note": "1s of B in BCl3, bonded to 3 Cl, and to O of the surface; counted from free BCl3's B bonded to 3 Cl; its sort is unchecked against measurements", "r²SCAN": -2.57, "HSE06": -2.67, "PBEsol": -2.54}], "agreement": {"margin": 0.1, "all methods": {"on_each_member's_sign": {"agree": 2, "disagree": 0}, "on_each_pair's_order": {"agree": 1, "disagree": 0}}, "HSE06 against r²SCAN": {"on_each_member's_sign": {"agree": 2, "disagree": 0}, "on_each_pair's_order": {"agree": 1, "disagree": 0}, "mean_difference": -0.065, "mean_absolute_difference_as_percent_of_the_mean_size": 3.9, "mean_absolute_difference_in_changes_between_members_as_percent_of_their_mean_size": 3.9}, "PBEsol against r²SCAN": {"on_each_member's_sign": {"agree": 2, "disagree": 0}, "on_each_pair's_order": {"agree": 1, "disagree": 0}, "mean_difference": 0.0, "mean_absolute_difference_as_percent_of_the_mean_size": 1.8, "mean_absolute_difference_in_changes_between_members_as_percent_of_their_mean_size": 3.4}}}, {"quantity": "Cl 2p3/2 binding energy from the clean face's vacuum level, in eV", "methods_and_checks": ["Plane-wave PAW DFT in VASP 6.6.1, as the difference of total energies with and without a core hole, corrected on a surface for the hole's periodic images. Each functional takes the same structure, which r²SCAN+rVV10 in our DFT code relaxed, mostly from a learned potential's proposal. Each element's binding energies are tied to one measured line, so the functionals' agreement on their size shows little, and it's their changes between members that test them. The runs have a frozen core, and on our test molecules r²SCAN's 2p shifts of Al, Si, P and S were on average 6 to 7% larger than all-electron PySCF's, by up to 0.6 eV, and some metals' were off by as large a share or more. A small shift whose initial- and final-state parts nearly cancel can be off by a larger one. A member with unlike atoms of an element gives the sort that its note names. Unless the quantity names an element, that atom can be of another element from one member to the next, as the one that binds comes first. Outside metals each face has its own zero, its vacuum level, so a change of binding energy between faces includes that of their potentials, and spectra wouldn't show it as it stands. Members can differ in their site and coverage, and their own records have the known errors."], "members": [{"member": "bare α-Al₂O₃(0001)", "note": "2p3/2 of Cl in BCl3, bonded to B, and to Al of the surface; its sort is unchecked against measurements", "r²SCAN": 205.6, "HSE06": 205.59, "PBEsol": 205.58}, {"member": "hydroxylated α-Al₂O₃(0001), with 15.3 bridging OH per nm²", "note": "2p3/2 of Cl in BCl3, bonded to B; its sort is unchecked against measurements", "r²SCAN": 203.53, "HSE06": 203.5, "PBEsol": 203.59}], "agreement": {"margin": 0.1, "all methods": {"on_each_member's_sign": {"agree": 2, "disagree": 0}, "on_each_pair's_order": {"agree": 1, "disagree": 0}}, "HSE06 against r²SCAN": {"on_each_member's_sign": {"agree": 2, "disagree": 0}, "on_each_pair's_order": {"agree": 1, "disagree": 0}, "mean_difference": -0.02, "mean_absolute_difference_as_percent_of_the_mean_size": 0.0, "mean_absolute_difference_in_changes_between_members_as_percent_of_their_mean_size": 1.0}, "PBEsol against r²SCAN": {"on_each_member's_sign": {"agree": 2, "disagree": 0}, "on_each_pair's_order": {"agree": 1, "disagree": 0}, "mean_difference": 0.02, "mean_absolute_difference_as_percent_of_the_mean_size": 0.0, "mean_absolute_difference_in_changes_between_members_as_percent_of_their_mean_size": 3.9}}}, {"quantity": "shift from free BCl3's Cl bonded to B, in eV", "methods_and_checks": ["Plane-wave PAW DFT in VASP 6.6.1, as the difference of total energies with and without a core hole, corrected on a surface for the hole's periodic images. Each functional takes the same structure, which r²SCAN+rVV10 in our DFT code relaxed, mostly from a learned potential's proposal. Each element's binding energies are tied to one measured line, so the functionals' agreement on their size shows little, and it's their changes between members that test them. The runs have a frozen core, and on our test molecules r²SCAN's 2p shifts of Al, Si, P and S were on average 6 to 7% larger than all-electron PySCF's, by up to 0.6 eV, and some metals' were off by as large a share or more. A small shift whose initial- and final-state parts nearly cancel can be off by a larger one. A member with unlike atoms of an element gives the sort that its note names. Unless the quantity names an element, that atom can be of another element from one member to the next, as the one that binds comes first. Outside metals each face has its own zero, its vacuum level, so a change of binding energy between faces includes that of their potentials, and spectra wouldn't show it as it stands. Members can differ in their site and coverage, and their own records have the known errors."], "members": [{"member": "bare α-Al₂O₃(0001)", "note": "2p3/2 of Cl in BCl3, bonded to B, and to Al of the surface; counted from free BCl3's Cl bonded to B; its sort is unchecked against measurements", "r²SCAN": -1.27, "HSE06": -1.3, "PBEsol": -1.29}, {"member": "hydroxylated α-Al₂O₃(0001), with 15.3 bridging OH per nm²", "note": "2p3/2 of Cl in BCl3, bonded to B; counted from free BCl3's Cl bonded to B; its sort is unchecked against measurements", "r²SCAN": -3.34, "HSE06": -3.39, "PBEsol": -3.28}], "agreement": {"margin": 0.1, "all methods": {"on_each_member's_sign": {"agree": 2, "disagree": 0}, "on_each_pair's_order": {"agree": 1, "disagree": 0}}, "HSE06 against r²SCAN": {"on_each_member's_sign": {"agree": 2, "disagree": 0}, "on_each_pair's_order": {"agree": 1, "disagree": 0}, "mean_difference": -0.04, "mean_absolute_difference_as_percent_of_the_mean_size": 1.7, "mean_absolute_difference_in_changes_between_members_as_percent_of_their_mean_size": 1.0}, "PBEsol against r²SCAN": {"on_each_member's_sign": {"agree": 2, "disagree": 0}, "on_each_pair's_order": {"agree": 1, "disagree": 0}, "mean_difference": 0.02, "mean_absolute_difference_as_percent_of_the_mean_size": 1.7, "mean_absolute_difference_in_changes_between_members_as_percent_of_their_mean_size": 3.9}}}, {"quantity": "shift from the substrate's own line, of a surface atom that the species has changed, in eV", "methods_and_checks": ["Plane-wave PAW DFT in VASP 6.6.1, as the difference of total energies with and without a core hole, corrected on a surface for the hole's periodic images. Each functional takes the same structure, which r²SCAN+rVV10 in our DFT code relaxed, mostly from a learned potential's proposal. Each element's binding energies are tied to one measured line, so the functionals' agreement on their size shows little, and it's their changes between members that test them. The runs have a frozen core, and on our test molecules r²SCAN's 2p shifts of Al, Si, P and S were on average 6 to 7% larger than all-electron PySCF's, by up to 0.6 eV, and some metals' were off by as large a share or more. A small shift whose initial- and final-state parts nearly cancel can be off by a larger one. A member with unlike atoms of an element gives the sort that its note names. Unless the quantity names an element, that atom can be of another element from one member to the next, as the one that binds comes first. Outside metals each face has its own zero, its vacuum level, so a change of binding energy between faces includes that of their potentials, and spectra wouldn't show it as it stands. Members can differ in their site and coverage, and their own records have the known errors."], "members": [{"member": "bare α-Al₂O₃(0001)", "note": "1s of surface O bonded to 2 Al, and to B of the species; its sort is unchecked against measurements", "r²SCAN": 2.19, "HSE06": 2.22, "PBEsol": 2.1}, {"member": "hydroxylated α-Al₂O₃(0001), with 15.3 bridging OH per nm²", "note": "1s of surface O bonded to H and Al, and to B of the species; its sort is unchecked against measurements", "r²SCAN": 2.76, "HSE06": 2.78, "PBEsol": 2.61}], "agreement": {"margin": 0.1, "all methods": {"on_each_member's_sign": {"agree": 2, "disagree": 0}, "on_each_pair's_order": {"agree": 1, "disagree": 0}}, "HSE06 against r²SCAN": {"on_each_member's_sign": {"agree": 2, "disagree": 0}, "on_each_pair's_order": {"agree": 1, "disagree": 0}, "mean_difference": 0.025, "mean_absolute_difference_as_percent_of_the_mean_size": 1.0, "mean_absolute_difference_in_changes_between_members_as_percent_of_their_mean_size": 1.8}, "PBEsol against r²SCAN": {"on_each_member's_sign": {"agree": 2, "disagree": 0}, "on_each_pair's_order": {"agree": 1, "disagree": 0}, "mean_difference": -0.12, "mean_absolute_difference_as_percent_of_the_mean_size": 4.8, "mean_absolute_difference_in_changes_between_members_as_percent_of_their_mean_size": 10.5}}}]}